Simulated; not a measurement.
{"formula": "MgFeRh2C", "space_group": "P4/mmm", "property": "magnetocrystalline anisotropy and orbital moments", "method": {"name": "r²SCAN with spin–orbit coupling, in the projected form, by second variation, summed by tetrahedra", "program": "dft", "known_error": "On 20 ferromagnetic metals in our tests, given their measured structures and orders, it had the measured easy direction for 16 and the anisotropy constant within a factor of two for 10, but another order can reverse its sign. r²SCAN has no unique form for spins that can tilt. On 60 random magnets with small cells, in the DFT code but with smearing, older PAW data and coarser k-meshes, the spin–orbit part in its multicollinear form, which we trust less, differed from the projected form's by a median of 21%, and had the other sign for 6. In the projected form, second variation came within 10% of self-consistent runs for 56 of the 58 of those that had both."}, "notes": ["The anisotropy is for 0 K, and includes the dipolar energy. We haven't tested the orbital moments against measurements.", "The remaining notes are on the crystal's structure and ground state.", "r²SCAN puts the magnetic metals Cr, Fe and Co too low in energy beside many of their compounds, so one that has been made can seem unstable, most of all where that element is among its competing phases.", "r²SCAN can give a metal moments that are too large, or that the real one lacks, and can choose the wrong order."], "structure": {"cell": {"a": 4.067, "c": 3.847}, "sites": [["Mg", "1a", 0, 0, 0], ["Fe", "1c", 0.5, 0.5, 0], ["Rh", "2e", 0, 0.5, 0.5], ["C", "1d", 0.5, 0.5, 0.5]], "relaxed_in": "r²SCAN", "starting_structure": "a calculated one from the Alexandria database"}, "values": {"anisotropy_constant_MJ_per_m3": 0.88, "anisotropy_energy_meV_per_magnetic_atom": 0.35, "easy_axis": "c", "direction_is_clear_of_the_k_point_error": true, "orbital_moments_μB": {"spins along c": {"Fe": 0.074, "C": 0.004}, "spins along a": {"Fe": 0.024, "C": -0.002}}}, "ground_state": {"method": "r²SCAN", "program": "dft", "energy_above_hull_meV_per_atom": 147, "magnetic_order": "antiferromagnetic"}, "notes_on_the_results": {"notes": ["In the calculated order, spins are parallel out to 3.85 Å, and opposed in all of the Fe–Fe pairs at 4.07 Å and in all at 5.60 Å. The real crystal's pattern can be another.", "Spin–orbit coupling is added to the collinear state by second variation. In r²SCAN the spin moments within atomic spheres are Fe ±2.41 μB.", "The easy axis is c. Spins at right angles to it, along a, cost 0.349 meV per magnetic atom more, so K = 0.88 MJ/m³, to within about 0.02 from the k-points and how they are summed.", "In meV per magnetic atom, the energy along a less that along c is made of +0.306 from spin–orbit coupling in second variation with smearing, +0.019 from removing the smearing and +0.024 from the dipolar fields between the atoms (without a sample's shape). Half the change in each element's spin–orbit energy is Mg −0.001, Fe +0.073, Rh +0.221, C −0.001. That splits what two elements cause together equally between them, and would add up to the first part if second order were exact.", "Orbital moments are means over a site's atoms, projected on orthogonalised (Löwdin) atomic orbitals, in second variation, and positive where parallel to the atom's spin.", "The dipolar part is summed over the spin density of the run without spin–orbit coupling. It leaves out each atom's field on itself, taking an atom to be all the points that lie nearest to it. With touching spheres as the atoms, it would be +0.013 meV per magnetic atom, in place of +0.024.", "In its projected form, r²SCAN sees the spin density only along the direction that is being tested, so a tilt of the spins away from that direction has no exchange field.", "The finest k-mesh has 3,456 points. The directions' energies are summed on it by tetrahedra, which have no smearing but converge more slowly with the k-mesh. The density, the spin and orbital moments and the elements' shares have a Gaussian smearing of 0.1 eV. The PAW data and the cutoff, of 561 eV, are the defaults of the DFT code."]}, "run_times": {"this_property": ["r²SCAN single point (10 atoms, 432 k-points, spin-polarised): 56 s on 4 vCPUs (Intel Xeon).", "NumPy and SciPy, dipolar sum over the spin density: 9 s on 4 vCPUs (Intel Xeon).", "r²SCAN single point with force-theorem magnetic anisotropy, continued from the converged state (10 atoms, 432 k-points, 3,456-point k-mesh for the non-self-consistent bands, spin-polarised): 7.2 min on 4 vCPUs (Intel Xeon).", "Together these used 33 vCPU-minutes."]}}